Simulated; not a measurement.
{"formula": "C22H22Cl2CuN2O8S2", "space_group": "P-1", "property": "effective masses", "method": {"name": "r²SCAN+rVV10 without spin–orbit coupling or phonons, as the bare bands' conductivity masses, averaged over each edge's carriers at 300 K", "program": "The DFT code and BoltzTraP2 26.3.1"}, "notes": ["A carrier's mass is the harmonic mean over directions.", "The distance to the next band is the least at one k-point, among the states within 0.1 eV of the edge.", "A density-of-states mass is that of one band with both spins which would hold as many carriers.", "The moments are held in their order, which a real crystal may have lost at 300 K. Another order, even of nearly the same energy, can halve or double a heavy mass.", "Values are capped at 50 mₑ. A heavier mass is only rough, and the interpolation's noise can make it far too light.", "Coordinates of k are in the reciprocal axes of the conventional cell.", "The remaining notes are on the crystal's structure and ground state.", "Without a U, the gap in r²SCAN+rVV10 of a compound with moments on an open d shell can be several times too narrow.", "r²SCAN+rVV10 can choose the wrong magnetic order, or give one to a crystal that really has none."], "caution": "Some of these results are doubtful; see the notes after them.", "structure": {"cell": {"a": 7.689, "b": 8.815, "c": 9.781, "alpha": 66.03, "beta": 87.5, "gamma": 78.88}, "sites": [["N", "2i", 0.1051, 0.1499, 0.0684], ["H", "2i", 0.0003, 0.4732, 0.7121], ["H", "2i", 0.0538, 0.1772, 0.6327], ["H", "2i", 0.2203, 0.2536, 0.694], ["H", "2i", 0.2767, 0.4841, 0.1629], ["H", "2i", 0.3003, 0.5416, 0.6373], ["H", "2i", 0.3013, 0.2538, 0.4499], ["H", "2i", 0.2832, 0.0396, 0.508], ["H", "2i", 0.3464, 0.1159, 0.9746], ["H", "2i", 0.4014, 0.7568, 0.6972], ["H", "2i", 0.4547, 0.0945, 0.5858], ["H", "2i", 0.4633, 0.3266, 0.0254], ["Cu", "1a", 0, 0, 0], ["C", "2i", 0.0024, 0.2303, 0.1461], ["C", "2i", 0.0495, 0.5658, 0.7385], ["C", "2i", 0.0615, 0.3533, 0.1822], ["C", "2i", 0.1653, 0.8097, 0.8064], ["C", "2i", 0.1937, 0.1529, 0.6647], ["C", "2i", 0.2141, 0.6034, 0.6976], ["C", "2i", 0.2311, 0.3894, 0.1373], ["C", "2i", 0.265, 0.1845, 0.0317], ["C", "2i", 0.2723, 0.7261, 0.7318], ["C", "2i", 0.3163, 0.1317, 0.5458], ["C", "2i", 0.3327, 0.304, 0.0631], ["O", "2i", 0.1678, 0.7475, 0.1788], ["O", "2i", 0.2501, 0.8285, 0.3669], ["O", "2i", 0.3427, 0.5458, 0.3888], ["O", "2i", 0.4662, 0.7672, 0.2072], ["S", "2i", 0.2339, 0.9688, 0.8446], ["Cl", "2i", 0.3086, 0.7222, 0.2874]], "relaxed_in": "r²SCAN+rVV10", "starting_structure": "a measured one from the Crystallography Open Database"}, "values": {"electron_mass_mₑ": "over 50", "electron_masses_by_direction_mₑ": {"at 4° from a": "over 50", "at 20° from [011]": "over 50", "at 18° from the normal to the ab plane": "over 50"}, "electron_density_of_states_mass_mₑ": 12, "effective_density_of_conduction_states_at_300_K_per_cm3": 9.8e+20, "conduction_bottom_at": "zone-boundary point k = (0.5, 0, 0)", "distance_to_the_next_conduction_band_of_its_spin_eV": 1.06, "distance_to_the_conduction_bottom_of_the_other_spin_eV": 1.06, "hole_mass_mₑ": "over 50", "hole_masses_by_direction_mₑ": {"at 6° from a": 34, "at 18° from b": "over 50", "at 3° from the normal to the ab plane": "over 50"}, "hole_density_of_states_mass_mₑ": 9.7, "effective_density_of_valence_states_at_300_K_per_cm3": 7.5e+20, "valence_top_at": "zone-boundary point k = (0, 0.5, 0.5)", "distance_to_the_next_valence_band_of_its_spin_eV": 0.61, "distance_to_the_valence_top_of_the_other_spin_eV": 0.24}, "ground_state": {"method": "r²SCAN+rVV10", "program": "dft", "energy_above_hull_meV_per_atom": 495, "magnetic_order": "ferromagnetic", "kind_of_order_is_decided_in_this_method": false}, "notes_on_the_results": {"notes": ["Electrons, whose edge lies at the zone-boundary point k = (0.5, 0, 0): 54 mₑ at 4° from a, 170 at 20° from [011] and 430 at 18° from the normal to the ab plane, with a harmonic mean of 110. Their density-of-states mass, that of one band with both spins which would hold as many carriers as all their valleys do, is 11.5 mₑ. At the edge's own wavevector, the next band of its spin lies 1.14 eV higher. Among the states within 0.1 eV of the edge, that vertical distance falls to about 1.06 eV. The other spin's edge lies about 1.06 eV higher.", "Holes, whose edge lies at the zone-boundary point k = (0, 0.5, 0.5): 33.7 mₑ at 6° from a, 120 at 18° from b and 380 at 3° from the normal to the ab plane, with a harmonic mean of 74. Their density-of-states mass, that of one band with both spins which would hold as many carriers as all their valleys do, is 9.67 mₑ. At the edge's own wavevector, the next band of its spin lies 0.72 eV lower. Among the states within 0.1 eV of the edge, that vertical distance falls to about 0.61 eV. The other spin's edge lies about 0.24 eV lower.", "HSE06 puts the conduction bottom at zone-boundary point k = (0.5, 0.5, 0), so the electrons' masses may differ from these.", "HSE06 puts the valence top at zone-boundary point k = (0, 0.5, 0), so the holes' masses may differ from these.", "The gap of these bands, 1.34 eV, is well under HSE06's, 3.02, but HSE06 can overstate the gaps of such compounds, so either may be the nearer.", "The remaining notes are on the crystal's structure and ground state.", "Its volume ends 6% smaller than in the measured structure from which it began. The calculation leaves out thermal and zero-point expansion.", "The magnetic order is undecided, since the lowest states are too close to rank with confidence. The spins lie 7.7 Å or more apart and hardly couple, so they would be paramagnetic at all but the lowest temperatures."], "on_the_method": {"known_error": "We have no test on magnets or on crystals of molecules or on bands as narrow as its electrons' and holes', whose masses depend strongly on the functional, and whose real carriers often hop as small polarons."}}, "run_times": {"this_property": ["r²SCAN+rVV10 single point with band energies, 5 runs (59 atoms, 96 k-points, spin-polarised): from 78 s (bands at 50 k-points) to 3.9 min (bands at 320 k-points) on 16 vCPUs, summing to 14 min.", "BoltzTraP2, band interpolation and Boltzmann transport (59 atoms, 3 bands, 50 irreducible k-points): 3 s on 4 vCPUs (AMD EPYC).", "Together these used 3.9 vCPU-hours."]}}